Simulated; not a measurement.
{"property": "how strain changes a hop's barrier", "host": "fluorite-type CaF2", "formula": "CaF2", "defect": "an interstitial Cr", "symbol": "Cr_i", "method": "Plane-wave PAW DFT, in a supercell of 120 sites with one k-point away from Γ, Gaussian smearing of 0.01 eV and no symmetry, at 0 K and without vibrations, dispersion or spin–orbit coupling. The starts are the lowest form and the highest saddle of the lowest path for long-range travel that a search with elastic bands had found in r²SCAN, without strain and with an older build. r²SCAN relaxed the atoms to 0.005 eV/Å without strain, and to 0.01 at each strain of the series. The saddle, to twice those forces, came from a minimum-mode search that tested its curvature and order once but not its ends, and was mostly followed by relaxations across that mode and our own Newton steps along it. HSE06 and PBEsol each moved the atoms again, without strain. Each method has its own lattice and elastic constants, and its cutoff's middle is 570 eV in r²SCAN, 510 eV in HSE06 and 510 eV in PBEsol. Each relaxed cell was searched for lower electronic states, with an open shell's net spin held. A strained one starts from the unstrained structure and magnetic order, so another form may come lower under strain. Dipoles come from the stress less the perfect supercell's, averaged over the defect's own symmetry. Charged formation energies have Kumagai and Oba's correction, with r²SCAN's static permittivity and its slope in the strain. Their dipoles take the band edge's own slope, in place of the program's estimated offset. A barrier is a plain difference of energies.", "known_error": "This kind missed its check against measurements. The main methods missed five measured migration volumes, all small, by 93% of their mean size on average. Only one was in a host with a gap, germanium, where r²SCAN has the right sign but over twice the size. No saddle's anisotropy was checked. A migration volume can depend on the supercell's size, mostly in oxides and Ge. In r²SCAN a larger supercell changed 13 of 77 migration volumes by over 10% and 0.5 Å³, with a median of 19% among those. Ten of them were among the 32 in oxides, and two among the five in Ge.", "definitions": "Strain and stress are positive in tension. The conventional cell's a lies along x and its b in the plane of x and y, and tensors are listed as xx, yy, zz, yz, xz and xy. The elastic dipole is minus the formation energy's slope in the strain, with the atoms' chemical potentials fixed. The relaxation volume is that energy's slope in the pressure, where 1 Å³ is 6.24 meV/GPa. It's the crystal's change of volume at a fixed number of sites. An atom's listed neighbours are only its nearest, and may leave out bonds that are over about a tenth longer. A charged defect's values depend on where its electrons go, and have the Fermi level tied to the valence band's top unless they name the conduction band. Where a strain splits either edge, dipoles and slopes take its mean. The barrier is the saddle's energy over the lowest form's, which needn't lie beside it, and leaves out the defect's formation. The migration dipole is the saddle's less the mean over the lowest form's orientations, and a positive migration volume means that pressure raises the barrier. Under biaxial strain the crystal is a film on the named plane with a free face, and under uniaxial stress a bar along the named direction with free sides, both by linear elasticity. Planes or directions that are alike in r²SCAN are listed apart where another method tells them apart. They may be alike only by chance. Otherwise that method's state has less symmetry, or a slight distortion was averaged away in r²SCAN, and then which of them is singled out is arbitrary. Slopes are for the printed orientation under each equivalent plane or direction. The series takes at each sign the one that lowers the energy most, as if the defect could turn, and does so for the form and the saddle separately, so it gives the easiest copy of this hop, which needn't be enough for long-range travel. The barrier's slopes hold only while a strain splits the lowest form's orientations by less than kT.", "notes": ["In its lowest form the added Cr has taken a site of Ca, and the lattice nearby has made room for the Ca that it ousted.", "This charge needn't be the stable one at a given Fermi level.", "All the methods share a supercell and k-point that needn't have the host's symmetry. Where an unpaired electron has nearly equal orbitals to choose from, that can pick one or turn the dipole.", "In r²SCAN the correction for the charge's images gives +12 Å³ of the relaxation volume of the lowest form, which is less sure for that.", "In r²SCAN the correction for the charge's images gives +12 Å³ of the relaxation volume of the saddle, which is less sure for that."], "host_crystal": {"space_group": "Fm-3m", "a_b_c_Å": {"r²SCAN": [5.438, 5.438, 5.438], "HSE06": [5.468, 5.468, 5.468], "PBEsol": [5.42, 5.42, 5.42]}, "volume_per_atom_Å3": {"r²SCAN": 13.4, "HSE06": 13.62, "PBEsol": 13.27}, "bulk_modulus_GPa": {"r²SCAN": 89, "HSE06": 83, "PBEsol": 86}, "elastic_constants_in_r²SCAN_GPa": {"C11": 172, "C12": 48, "C44": 35}, "band_gap_eV": {"r²SCAN": 8.03, "HSE06": 9.34, "PBEsol": 7.24}, "gap_under_pressure_meV_per_GPa": {"r²SCAN": 67.1, "HSE06": 76.0, "PBEsol": 67.5}}, "lowest_form": {"charge": 3, "net_spin_μB": 3, "structure_in_r²SCAN": {"point_group_within_0.04_Å": "1", "in_words": "One Cr has 6 F at 1.88 to 1.98 Å, and lies 0.62 Å from a site of Ca, which in the perfect crystal has 8 neighbours at a mean 2.35 Å. One F has 1 Cr at 1.98 Å and 1 Ca at 2.27 Å, and lies 0.68 Å from a site of F, which in the perfect crystal has 4 neighbours at a mean 2.35 Å. One Ca lies between the sites, with 8 F at 2.21 to 2.38 Å, 4 Ca at 3.02 to 3.08 Å and 1 Cr at 3.11 Å. The host's other largest moves are F by 0.93 Å, F by 0.85 Å, F by 0.81 Å and F by 0.42 Å. The largest moments, in μB, are 2.72 on Cr.", "nearest_atoms_Å": ["F 0.68 -0.69 -0.06", "Ca -0.43 0.43 1.58", "Cr -0.25 0.25 -1.52", "F -1.23 1.23 -2.79", "F 1.08 1.56 -1.90", "F -1.54 -1.09 -1.91", "F 0.91 -0.90 -2.51", "F -1.33 1.33 -0.32", "F -1.89 1.89 2.39", "F -1.86 -1.12 0.79", "F 1.13 1.86 0.78", "F 0.96 -0.95 2.75", "F 0.72 1.67 3.24", "F -1.67 -0.71 3.26", "Ca -0.41 -2.63 1.82", "Ca 2.64 0.44 1.84", "Ca -3.43 0.24 1.87", "Ca -0.23 3.44 1.88"]}, "Bader_charges_and_volumes_in_r²SCAN": "Cr +2.04 e and 7.6 Å³; F -0.79 e and 13.8 Å³; Ca +1.62 e and 10.1 Å³; the perfect host's Ca +1.69 e and 11.3 Å³; the perfect host's F -0.85 e and 14.4 Å³", "elastic_dipole_eV": {"r²SCAN": [17.0, 16.9, 21.9, 0.2, 0.1, 3.2], "HSE06": [17.2, 17.0, 23.1, 0.5, -0.2, 2.5], "PBEsol": [17.3, 17.2, 22.0, 0.3, 0.0, 2.8]}, "relaxation_volume_Å3": {"r²SCAN": 33.4, "HSE06": 36.7, "PBEsol": 34.8}, "relaxation_volume_with_the_Fermi_level_at_the_conduction_band_Å3": {"r²SCAN": 65.6, "HSE06": 73.3, "PBEsol": 67.3}}, "saddle": {"charge": 3, "net_spin_μB": 3, "structure_in_r²SCAN": {"point_group_within_0.04_Å": "1", "in_words": "One Cr has 6 F at 1.83 to 1.97 Å, and lies 0.93 Å from a site of Ca, which in the perfect crystal has 8 neighbours at a mean 2.35 Å. One Ca lies between the sites, with 6 F at 2.12 to 2.43 Å, 1 Ca at 2.72 Å and 1 Cr at 2.76 Å. One F lies between the sites, with 3 Ca at 2.21 to 2.30 Å. A site of F, which in the perfect crystal has 4 neighbours at a mean 2.35 Å, is empty, with 2 Ca at 2.55 to 2.65 Å, 1 Ca at 3.03 Å and 1 Cr at 3.11 Å from its middle. A site of F, which in the perfect crystal has 4 neighbours at a mean 2.35 Å, is empty, with 4 Ca at 2.45 to 2.54 Å from its middle. A site of F, which in the perfect crystal has 4 neighbours at a mean 2.35 Å, is empty, with 3 Ca at 2.42 to 2.48 Å and 1 Cr at 2.81 Å from its middle. In all, the count of empty sites is 3, and that of guests and atoms off their own sites 6. The host's other largest moves are F by 0.73 Å, Ca by 0.70 Å, F by 0.55 Å and F by 0.48 Å. The largest moments, in μB, are 2.68 on Cr.", "nearest_atoms_Å": ["Ca 1.24 0.19 0.09", "Cr -0.82 0.45 -1.72", "F 0.78 -0.67 2.07", "F -1.01 1.09 0.08", "F 0.30 -1.12 -1.33", "F -0.32 0.12 -3.45", "F -2.18 -0.76 -2.08", "F -1.89 1.89 -2.26", "F 0.83 1.52 -1.73", "F 1.31 2.11 0.98", "F 3.10 -0.94 0.61", "Ca 2.56 0.70 2.41", "Ca -0.68 -2.44 1.89", "Ca -3.20 0.28 1.85", "Ca -0.59 0.48 4.63", "Ca -3.31 3.21 -0.94", "Ca -0.41 3.19 1.94", "Ca 2.26 -2.38 4.68", "Ca 2.29 -2.61 -0.94"]}, "Bader_charges_and_volumes_in_r²SCAN": "Cr +2.01 e and 7.4 Å³; Ca +1.62 e and 11.0 Å³; F -0.83 e and 16.0 Å³", "elastic_dipole_eV": {"r²SCAN": [20.2, 20.8, 25.4, 0.8, 5.3, 2.3], "HSE06": [20.7, 20.9, 26.2, 1.1, 5.3, 2.1], "PBEsol": [20.3, 20.9, 25.4, 1.0, 4.9, 2.1]}, "relaxation_volume_Å3": {"r²SCAN": 39.6, "HSE06": 43.4, "PBEsol": 41.2}, "relaxation_volume_with_the_Fermi_level_at_the_conduction_band_Å3": {"r²SCAN": 71.9, "HSE06": 80.0, "PBEsol": 73.6}}, "hop": {"largest_moves_between_its_ends": "Ca by (2.5, 0.0, -2.5) Å, Cr by (-0.6, 0.0, 0.6) Å and F by (-0.6, 0.0, 0.6) Å", "barrier_eV": {"r²SCAN": 2.13, "HSE06": 2.09, "PBEsol": 1.97}, "migration_dipole_eV": {"r²SCAN": [1.5, 2.1, 6.7, 0.8, 5.3, 2.3], "HSE06": [1.5, 1.7, 7.0, 1.1, 5.3, 2.1], "PBEsol": [1.5, 2.0, 6.6, 1.0, 4.9, 2.1]}, "migration_volume_Å3": {"r²SCAN": 6.1, "HSE06": 6.6, "PBEsol": 6.2}, "slopes_of_the_barrier": {"meV_per_%_of_biaxial_strain": {"(0 0 1)": {"r²SCAN": 2, "HSE06": 4, "PBEsol": 2}, "(0 1 0)": {"r²SCAN": -70, "HSE06": -77, "PBEsol": -69}, "(1 0 0)": {"r²SCAN": -80, "HSE06": -79, "PBEsol": -77}}, "meV_per_%_of_strain_under_uniaxial_stress": {"[1 1 0]": {"r²SCAN": -33, "HSE06": -30, "PBEsol": -30}, "[1 -1 0]": {"r²SCAN": 34, "HSE06": 32, "PBEsol": 31}, "[1 0 -1]": {"r²SCAN": 59, "HSE06": 58, "PBEsol": 55}, "[0 1 1]": {"r²SCAN": -34, "HSE06": -37, "PBEsol": -34}, "[1 0 1]": {"r²SCAN": -96, "HSE06": -98, "PBEsol": -90}, "[0 1 -1]": {"r²SCAN": -9, "HSE06": -4, "PBEsol": -6}}}, "classical_rates_with_an_assumed_prefactor_of_1e13_per_s": {"at_400_°C": {"log10_of_hops_per_s": {"r²SCAN": -2.9, "HSE06": -2.6, "PBEsol": -1.8}, "factor_at_1_GPa_of_pressure": {"r²SCAN": 0.52, "HSE06": 0.49, "PBEsol": 0.51}, "range_of_the_methods_in_decades": 1.2}}}, "agreement_of_the_methods": "Each of the defect's volumes and slopes has 3 methods. Of the 13 that aren't close to zero, they agree on every sign, and their range is a median 9% of the largest size.", "series_in_r²SCAN": {"hydrostatic_pressure": {"volume_change_%": [-1.5, 0.0, 1.5], "pressure_GPa": [1.39, 0.0, -1.29], "lowest_form": {"mean_distance_from_Cr_to_its_6_nearest_F_Å": [1.92, 1.92, 1.92]}, "saddle": {"mean_distance_from_Cr_to_its_6_nearest_F_Å": [1.901, 1.902, 1.903]}, "barrier_eV": [2.182, 2.13, 2.079]}, "biaxial_strain_on_(0 0 1)_unless_another_is_named": {"strain_%": [-2.0, -1.0, 0.0, 1.0, 2.0], "stress_GPa": [-4.1, -1.99, 0.0, 1.87, 3.64], "volume_change_per_unit_strain": 1.44, "lowest_form": {"plane": ["(0 0 1)", "(0 0 1)", null, "(0 1 0)", "(0 1 0)"], "mean_distance_from_Cr_to_its_6_nearest_F_Å": [1.916, 1.918, 1.92, 1.919, 1.918]}, "saddle": {"plane": ["(0 0 1)", "(0 0 1)", null, "(1 0 0)", "(1 0 0)"], "mean_distance_from_Cr_to_its_6_nearest_F_Å": [1.898, 1.9, 1.902, 1.902, 1.903]}, "barrier_eV": [2.182, 2.168, 2.13, 2.068, 1.993]}, "uniaxial_stress_along_[1 1 0]_unless_another_is_named": {"strain_%": [-1.0, 0.0, 1.0], "stress_GPa": [-1.04, 0.0, 1.02], "volume_change_per_unit_strain": 0.38, "lowest_form": {"direction": ["[1 -1 0]", null, "[1 1 0]"], "mean_distance_from_Cr_to_its_6_nearest_F_Å": [1.92, 1.92, 1.921]}, "saddle": {"direction": ["[1 0 -1]", null, "[1 0 1]"], "mean_distance_from_Cr_to_its_6_nearest_F_Å": [1.902, 1.902, 1.902]}, "barrier_eV": [2.134, 2.13, 2.067]}}, "run_times": ["r²SCAN relaxation and search for lower states of the perfect supercell, in the DFT code (120 atoms): 142 s on 8 vCPUs (AMD EPYC).", "r²SCAN relaxation and search for lower states, in the DFT code (121 atoms): 348 s on 8 vCPUs (AMD EPYC 9755).", "r²SCAN relaxations and searches for lower states under strain of the perfect supercell, in the DFT code, 8 runs (120 atoms): 189 to 493 s each on 8 vCPUs (AMD EPYC, Intel Xeon).", "r²SCAN relaxations and searches for lower states under strain, in the DFT code (121 atoms): 2,183 s on 8 vCPUs (AMD EPYC 9755).", "r²SCAN saddle search and search for lower states, in the DFT code (121 atoms): 1,555 s on 8 vCPUs (AMD EPYC 9755).", "r²SCAN saddle searches and searches for lower states under strain, in the DFT code (121 atoms): 2,419 s on 8 vCPUs (AMD EPYC 9755).", "HSE06 relaxation and search for lower states of the perfect supercell, in the DFT code (120 atoms): 22 s on one H200.", "HSE06 relaxation and search for lower states, in the DFT code (121 atoms): 27 s on one H100.", "HSE06 saddle search and search for lower states, in the DFT code (121 atoms): 32 s on one H100.", "PBEsol relaxation and search for lower states of the perfect supercell, in the DFT code (120 atoms): 75 s on 8 vCPUs (AMD EPYC).", "PBEsol relaxation and search for lower states, in the DFT code (121 atoms): 149 s on 8 vCPUs (AMD EPYC 9755).", "PBEsol saddle search and search for lower states, in the DFT code (121 atoms): 202 s on 8 vCPUs (AMD EPYC 9755)."]}